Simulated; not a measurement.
{"formula": "HfZrO4", "space_group": "P-1", "property": "a dopant's or impurity's charge states, levels and formation energy", "of": {"defect": "K on Zr's site"}, "series": ["Guests on Zr's site in HfZrO4 (P-1)", "K on Zr's site in different crystals"], "results": {"r²SCAN": {"method": {"name": "r²SCAN supercell at one k-point, searched from several starting structures in PBEsol, corrected for its size, and set against HSE06's band edges, with the energies of the states that are stable or nearly so from a larger supercell of 144 atoms", "program": "VASP 6.6.1 for the supercells and the alignment of the band edges, and our DFT code for the host's permittivities, gap in HSE06 and competing phases, with our own scripts for the search, the relaxations and the size correction", "known_error": "As it's run here, against 16 measured levels of s and p elements on a site (12 in Si or Ge), this method was 0.09 eV off on average, or 7% of the gap (34% at worst), where guessing mid-gap is 31% off. That passed our mark. It gave no value for 2 more. The tests of the method as it's run here weren't blind: the calculation, and our rules for which values count, were refined after results on those cases had been seen, though nothing was fitted to them. Localised holes have come out as much as 0.8 eV too deep, which for Zn in Ga₂O₃ was 108% of the measured depth. Formation energies were checked only for 8 interstitial 3d metals in Si, and were 0.43 eV (16%) from measured ones on average, and mostly too low.", "formation_energies": "They are VASP's, all raised by 0.07 eV, which is our DFT code's difference from it on single points at a charge of −3, each with its own elements. That is because VASP's PAW files here are lighter."}, "values": {"host_band_gap_in_HSE06_eV": 5.38, "stable_charges": null, "transition_levels": [{"charges": "0/-1", "above_valence_band_eV": null, "below_conduction_band_eV": null}, {"charges": "-1/-2", "above_valence_band_eV": null, "below_conduction_band_eV": null}, {"charges": "-2/-3", "rests_on": "the carrier's orbital in the distorted cell without it, which avoids self-interaction", "above_valence_band_eV": 1.82, "below_conduction_band_eV": 3.56, "kind": "hole localised at the defect"}], "formation_energy_with_fermi_level_at_valence_band_top_eV": {"0": null, "-1": 7.31, "-2": 8.56, "-3": 10.38}, "formation_energy_with_fermi_level_in_mid_gap_eV": 2.32, "growth_for_these_energies": {"favours_the_defect": "most", "chemical_potentials_from_elements_at_0_K_eV": {"K": -2.19, "Zr": -9.04}, "in_equilibrium_with": ["O₂ gas at 1000 K and 1 bar", "solid K₄Hf₅O₁₂ from the Materials Project", "solid ZrO₂ from the Materials Project", "solid HfO₂ from the Materials Project"]}, "unpaired_electrons": {"-1": 0, "-2": 1, "-3": 0}, "capture_of_a_carrier": {"charge_before": -2, "captures": "electron", "zero_phonon_line_eV": 3.56, "relaxation_energy_eV": 1.34, "mean_phonon_energy_meV": 63, "huang_rhys_factor": 21.2, "classical_barrier_to_nonradiative_capture_eV": 0.92, "emission_peak_if_radiative_eV": 2.22, "emission_width_at_300_K_eV": 0.75}}, "bader_charges": {"method": "Bader's partition of r²SCAN's density in our DFT code, on VASP's structures and spins, in units of e. They are usually much smaller than formal charges.", "by_the_cell's_charge": {"+1": {"guest": 0.83, "atom_that_it_replaces": 2.69, "nearest_neighbours": [{"element": "O", "count": 5, "mean_charge": -1.07, "in_the_perfect_crystal": -1.35}]}, "−1": {"guest": 0.8, "atom_that_it_replaces": 2.69, "nearest_neighbours": [{"element": "O", "count": 7, "mean_charge": -1.16, "in_the_perfect_crystal": -1.36}]}, "−3": {"guest": 0.78, "atom_that_it_replaces": 2.69, "nearest_neighbours": [{"element": "O", "count": 7, "mean_charge": -1.33, "in_the_perfect_crystal": -1.36}]}}}, "second_code": {"method": "Our DFT code repeated the stable states in r²SCAN as single points on VASP's structures and spins, with its own PAW files and its own energies of the elements. It then searched each for a lower electronic state, with the spin free and the atoms held. The structures, the band edges, any change in a larger supercell and any hydrogen-like estimate are taken from the first calculation, so those aren't checked. For a localised carrier only the closed shell at its structure was repeated, since its energy is taken from that.", "levels_above_valence_band": {"(−2/−3)": {"VASP_eV": 1.82, "dft_eV": 1.8, "difference_as_percent_of_the_gap": -0.4}}, "formation_energy_from_the_elements_in_mid_gap": {"VASP_eV": 9.1, "dft_eV": 9.17, "difference_as_percent": 0.8}, "search_by_charge": {"+1": "It found no state more than 0.05 eV lower.", "−1": "It found no state more than 0.05 eV lower.", "−3": "It found no state more than 0.05 eV lower."}}}, "HSE06": {"method": {"name": "HSE06 supercell at one k-point, with the atoms relaxed from where r²SCAN left them after a search in PBEsol, and from its own state with a further hole, and corrected for its size, with r²SCAN's changes of energy in a larger supercell of 144 atoms", "program": "Our DFT code, after the semilocal runs in VASP 6.6.1, with our own scripts for the search, the relaxations and the size correction", "known_error": "As it's run here, against 18 measured levels of s and p elements on a site (13 in Si or Ge), this method was 0.08 eV off on average, or 9% of the gap (36% at worst), and mostly too high, where guessing mid-gap is 32% off. That passed our mark. The tests of the method as it's run here weren't blind: the calculation, and our rules for which values count, were refined after results on those cases had been seen, though nothing was fitted to them. It usually binds a localised hole less deeply than the study in r²SCAN does."}, "values": {"host_band_gap_eV": 5.45, "stable_charges": [1, 0, -1, -3], "further_charges_may_be_stable": true, "transition_levels": [{"charges": "+1/0", "above_valence_band_eV": 0.9, "below_conduction_band_eV": 4.55}, {"charges": "0/-1", "above_valence_band_eV": 1.35, "below_conduction_band_eV": 4.09}, {"charges": "-1/-3", "above_valence_band_eV": 1.65, "below_conduction_band_eV": 3.8}]}}, "DD-RSH-CAM": {"method": {"name": "DD-RSH-CAM supercell at one k-point, with the atoms relaxed from where r²SCAN left them after a search in PBEsol, and from its own state with a further hole, and corrected for its size, with r²SCAN's changes of energy in a larger supercell of 144 atoms", "program": "Our DFT code, after the semilocal runs in VASP 6.6.1, with our own scripts for the search, the relaxations and the size correction", "known_error": "As it's run here, against 16 measured levels of s and p elements on a site (13 in Si or Ge), this method was 0.10 eV off on average, or 10% of the gap (42% at worst), and mostly too high, where guessing mid-gap is 31% off. That passed our mark. It gave no value for 2 more. The tests of the method as it's run here weren't blind: the calculation, and our rules for which values count, were refined after results on those cases had been seen, though nothing was fitted to them. Localised holes have come out over 1 eV too deep, which for Li in MgO is over 150% of the measured depth."}, "values": {"host_band_gap_eV": 6.53, "stable_charges": [1, 0, -1, -2, -3], "further_charges_may_be_stable": true, "transition_levels": [{"charges": "+1/0", "above_valence_band_eV": 1.7, "below_conduction_band_eV": 4.82}, {"charges": "0/-1", "above_valence_band_eV": 2.13, "below_conduction_band_eV": 4.4}, {"charges": "-1/-2", "above_valence_band_eV": 2.39, "below_conduction_band_eV": 4.14}, {"charges": "-2/-3", "above_valence_band_eV": 2.39, "below_conduction_band_eV": 4.14}], "capture_of_a_carrier": {"charge_before": -2, "captures": "electron", "zero_phonon_line_eV": 4.14, "relaxation_energy_eV": 1.65, "mean_phonon_energy_meV": 65, "huang_rhys_factor": 25.5, "classical_barrier_to_nonradiative_capture_eV": 0.94, "emission_peak_if_radiative_eV": 2.49, "emission_width_at_300_K_eV": 0.83}}}}, "agreement": "The functionals HSE06 and DD-RSH-CAM agree that this defect can turn positive (a donor level) or negative (an acceptor level), but not on its charges: in HSE06 it is stable at a charge of +1, 0, −1 and −3; in DD-RSH-CAM at +1, 0, −1, −2 and −3. A level counts here however deep it is, and needn't dope the crystal. Further charges may be stable in each. The defect has no settled list of charges in r²SCAN. Of the levels that can be compared, (+1/0) differs most: HSE06 and DD-RSH-CAM put it 17% and 26% of the way up their gaps, and differ by 9% of the gap. Levels that aren't settled in r²SCAN are left out of this comparison, and may differ more. These results aren't independent: the hybrids start from r²SCAN's structures and spins, from each other's, or from their own with a further hole, and try no other charge, and r²SCAN takes HSE06's band edges. At a charge of +1 their spins differ, with a net moment of 0 μB in r²SCAN, 2 μB in HSE06 and 2 μB in DD-RSH-CAM.", "formation_energy_from_the_elements_in_mid_gap": {"about": "The guest comes from its element at 0 K, and any atom that it replaces returns to its own, so no compound limits their chemical potentials. The Fermi level is in the middle of HSE06's gap, and each method has its own lowest charge there. The elements have r²SCAN's structures and magnetic orders in each method, but for weak moments and moves worth under 0.05 eV, and any change that r²SCAN found in a larger supercell is added in each, unless the notes on HSE06 say otherwise. Unless it's noted otherwise, the r²SCAN and rev-vdW-DF2 values are VASP's, shifted by our DFT code's difference from it on single points in r²SCAN. The HSE06 value comes from the same code and supercells as its levels, with no dispersion forces. The rev-vdW-DF2 value comes from single points in VASP on r²SCAN's structures and spins, at each charge within 0.5 eV of the lowest in r²SCAN. HSE06's and rev-vdW-DF2's formation energies haven't been checked against measurements. HSE06's value rests on elemental Zr, and a hybrid is poorly suited to a metal with partly filled d bands.", "r²SCAN": {"program": "VASP, shifted towards our DFT code", "charge": -3, "energy_eV": 9.17}, "HSE06": {"program": "our DFT code", "charge": -3, "energy_eV": 9.4, "by_charge_with_fermi_level_at_valence_band_top_eV": {"+1": 12.02, "0": 12.92, "−1": 14.28, "−3": 17.57}}, "rev-vdW-DF2": {"program": "VASP, shifted towards our DFT code", "charge": -3, "energy_eV": 8.52}, "agreement": {"on_the_sign": "they agree", "spread_eV": 0.88, "spread_as_percent_of_the_mean_size": 10}}, "explaining_quantities": {"about": "These are for the first supercell, and the charges that came out stable, except those whose energy is only an estimate. Each functional relaxes from the last one's structure, and stops once it's predicted to gain under 8 meV more (16 in r²SCAN, after its first step), so distances may be a few hundredths of an Å off its own minimum, or still the last one's. One k-point can split bonds that should be equal, by as much as 6% for a soft centre in a narrow gap, and so a splitting of that size doesn't show a real distortion. A guest's move off its site may be false too. Orbitals are Kohn–Sham ones at the supercell's one k-point, which misses the band edges, and count from that functional's own valence-band top with no correction for the cell's charge, so they aren't transition levels. The nearest atoms needn't all be bonded.", "host_band_edges_on_r²SCAN's_structure_with_the_mean_potentials_aligned": {"r²SCAN": {"valence_band_top_eV": 0.0, "conduction_band_bottom_eV": 4.29}, "HSE06": {"valence_band_top_eV": -0.7, "conduction_band_bottom_eV": 4.68}}, "host_static_permittivity_in_r²SCAN_principal_values": [15.5, 19.6, 21.4], "r²SCAN": {"moments_and_shares": "within VASP's atomic spheres", "nearest_atoms_of_the_replaced_atom_Å": {"O": [2.06, 2.07, 2.15, 2.16, 2.18, 2.26, 2.27]}, "by_charge": {"+1": {"is_settled": false, "nearest_atoms_Å": {"O": [2.32, 2.38, 2.46, 2.46, 2.54, 2.85, 3.07]}, "guest_off_its_site_Å": 0.93, "largest_move_of_a_host_atom_Å": 1.25, "the_cell's_moment_μB": 0, "highest_filled_orbital": {"eV": -0.06, "percent_on_the_guest": 0}, "lowest_empty_orbital": {"eV": 3.6, "percent_on_the_guest": 5}}, "-1": {"is_settled": false, "nearest_atoms_Å": {"O": [2.33, 2.33, 2.42, 2.45, 2.46, 2.49, 2.57]}, "guest_off_its_site_Å": 0.2, "largest_move_of_a_host_atom_Å": 1.51, "the_cell's_moment_μB": 0, "highest_filled_orbital": {"eV": 0.18, "percent_on_the_guest": 2}, "lowest_empty_orbital": {"eV": 4.13, "percent_on_the_guest": 0}}, "-2": {"is_settled": false, "nearest_atoms_Å": {"O": [2.33, 2.35, 2.36, 2.45, 2.46, 2.55, 2.57]}, "guest_off_its_site_Å": 0.2, "largest_move_of_a_host_atom_Å": 0.54, "percent_of_the_trapped_carrier_on_the_guest": 5}, "-3": {"is_settled": false, "no_atom_moved_in_this_functional": true, "nearest_atoms_Å": {"O": [2.32, 2.33, 2.36, 2.45, 2.48, 2.5, 2.51]}, "guest_off_its_site_Å": 0.11, "largest_move_of_a_host_atom_Å": 0.32, "the_cell's_moment_μB": 0, "highest_filled_orbital": {"eV": 0.1, "percent_on_the_guest": 4}, "lowest_empty_orbital": {"eV": 4.53, "percent_on_the_guest": 0}}}}, "HSE06": {"moments_and_shares": "Hirshfeld's and Voronoi's, in our DFT code", "nearest_atoms_of_the_replaced_atom_Å": {"O": [2.05, 2.06, 2.14, 2.16, 2.17, 2.26, 2.27]}, "by_charge": {"+1": {"nearest_atoms_Å": {"O": [2.3, 2.35, 2.43, 2.45, 2.48, 2.49, 2.65]}, "guest_off_its_site_Å": 0.35, "largest_move_of_a_host_atom_Å": 1.29, "the_cell's_moment_μB": 2, "moment_on_the_guest_μB": 0.04, "highest_filled_orbital": {"eV": -0.05, "percent_on_the_guest": 0}, "lowest_empty_orbital": {"eV": 2.21, "percent_on_the_guest": 2}}, "0": {"nearest_atoms_Å": {"O": [2.3, 2.3, 2.43, 2.43, 2.44, 2.51, 2.55]}, "guest_off_its_site_Å": 0.23, "largest_move_of_a_host_atom_Å": 1.29, "the_cell's_moment_μB": 1, "moment_on_the_guest_μB": 0.01, "highest_filled_orbital": {"eV": -0.05, "percent_on_the_guest": 1}, "lowest_empty_orbital": {"eV": 2.42, "percent_on_the_guest": 2}}, "-1": {"nearest_atoms_Å": {"O": [2.33, 2.33, 2.43, 2.45, 2.46, 2.5, 2.57]}, "guest_off_its_site_Å": 0.2, "largest_move_of_a_host_atom_Å": 1.52, "the_cell's_moment_μB": 0, "highest_filled_orbital": {"eV": 0.2, "percent_on_the_guest": 1}, "lowest_empty_orbital": {"eV": 5.61, "percent_on_the_guest": 0}}, "-3": {"nearest_atoms_Å": {"O": [2.32, 2.33, 2.36, 2.46, 2.48, 2.5, 2.5]}, "guest_off_its_site_Å": 0.11, "largest_move_of_a_host_atom_Å": 0.32, "the_cell's_moment_μB": 0, "highest_filled_orbital": {"eV": 0.03, "percent_on_the_guest": 1}, "lowest_empty_orbital": {"eV": 5.69, "percent_on_the_guest": 0}}}}, "DD-RSH-CAM": {"moments_and_shares": "Hirshfeld's and Voronoi's, in our DFT code", "nearest_atoms_of_the_replaced_atom_Å": {"O": [2.05, 2.06, 2.13, 2.15, 2.16, 2.26, 2.28]}, "by_charge": {"+1": {"nearest_atoms_Å": {"O": [2.3, 2.34, 2.43, 2.46, 2.49, 2.49, 2.63]}, "guest_off_its_site_Å": 0.33, "largest_move_of_a_host_atom_Å": 1.35, "the_cell's_moment_μB": 2, "moment_on_the_guest_μB": 0.04, "highest_filled_orbital": {"eV": -0.05, "percent_on_the_guest": 0}, "lowest_empty_orbital": {"eV": 3.73, "percent_on_the_guest": 3}}, "0": {"nearest_atoms_Å": {"O": [2.3, 2.3, 2.42, 2.44, 2.44, 2.52, 2.54]}, "guest_off_its_site_Å": 0.24, "largest_move_of_a_host_atom_Å": 1.33, "the_cell's_moment_μB": 1, "moment_on_the_guest_μB": 0.01, "highest_filled_orbital": {"eV": -0.06, "percent_on_the_guest": 0}, "lowest_empty_orbital": {"eV": 3.9, "percent_on_the_guest": 2}}, "-1": {"nearest_atoms_Å": {"O": [2.33, 2.34, 2.44, 2.45, 2.46, 2.5, 2.56]}, "guest_off_its_site_Å": 0.2, "largest_move_of_a_host_atom_Å": 1.54, "the_cell's_moment_μB": 0, "highest_filled_orbital": {"eV": 0.19, "percent_on_the_guest": 1}, "lowest_empty_orbital": {"eV": 6.74, "percent_on_the_guest": 1}}, "-2": {"nearest_atoms_Å": {"O": [2.33, 2.36, 2.36, 2.46, 2.47, 2.56, 2.56]}, "guest_off_its_site_Å": 0.2, "largest_move_of_a_host_atom_Å": 0.55, "the_cell's_moment_μB": 1, "moment_on_the_guest_μB": 0.03, "highest_filled_orbital": {"eV": 0.04, "percent_on_the_guest": 0}, "lowest_empty_orbital": {"eV": 4.28, "percent_on_the_guest": 4}}, "-3": {"nearest_atoms_Å": {"O": [2.32, 2.34, 2.36, 2.47, 2.48, 2.5, 2.51]}, "guest_off_its_site_Å": 0.12, "largest_move_of_a_host_atom_Å": 0.32, "the_cell's_moment_μB": 0, "highest_filled_orbital": {"eV": 0.06, "percent_on_the_guest": 0}, "lowest_empty_orbital": {"eV": 6.78, "percent_on_the_guest": 0}}}}}, "structure": {"host": {"relaxed_in": "r²SCAN", "relaxed_by": "our DFT code", "cell": {"a": 5.133, "b": 5.204, "c": 5.312, "alpha": 89.89, "beta": 80.57, "gamma": 89.85}, "sites": [["Hf", "2i", 0.2229, 0.4587, 0.2084], ["Zr", "2i", 0.2246, 0.0427, 0.7095], ["O", "2i", 0.0505, 0.7554, 0.9784], ["O", "2i", 0.052, 0.7403, 0.4782], ["O", "2i", 0.4289, 0.167, 0.3435], ["O", "2i", 0.4318, 0.3345, 0.8447]], "starting_structure": "an ordered model of a disordered alloy, made by putting other elements into a structure from the Materials Project or the Crystallography Open Database and relaxing it with the learned potential PET-OMat"}, "defect_in_r²SCAN": {"supercell_vectors_Å": [[-6.006, 5.199, -5.218], [-6.042, -5.209, -5.214], [-3.35, 0.023, 10.493]], "the_16_nearest_atoms_from_the_guest_by_charge_Å": {"+1, not settled": [["O", -1.47, -0.99, 1.5], ["O", -0.69, 2.16, 0.72], ["O", 2.23, -0.73, -0.75], ["O", 0.17, 1.37, -2.04], ["O", -1.88, -1.09, -1.32], ["O", 1.39, -1.27, 2.15], ["O", -1.83, 1.84, 1.64], ["O", 0.44, -2.99, 0.59], ["Zr", 1.74, 0.34, -2.53], ["Hf", 2.29, -2.29, 0.6], ["O", 0.56, -1.28, -2.98], ["O", -2.48, 1.86, -1.25], ["Hf", -2.9, -1.98, 0.36], ["Hf", -0.32, -2.41, 2.56], ["O", 0.94, 1.3, 3.15], ["O", 2.83, 1.84, -1.09]], "-1, not settled": [["O", -0.88, -1.55, 1.5], ["O", 2.11, -0.9, -0.38], ["O", 0.97, 1.05, -1.96], ["O", -1.2, 1.33, 1.67], ["O", 1.03, 2.07, -0.86], ["O", -1.34, -1.55, -1.42], ["O", -1.81, 1.35, -1.24], ["Hf", -2.31, -2.45, 0.31], ["Zr", 2.55, -0.38, -2.27], ["Zr", -1.83, -0.3, 2.93], ["Hf", -2.22, 2.69, 0.29], ["O", 1.48, 0.77, 3.12], ["Hf", 0.27, 2.37, 2.64], ["Hf", -0.52, 2.35, -2.64], ["O", 2.09, -1.87, 2.27], ["Zr", -2.77, -0.32, -2.33]], "-2, not settled": [["O", 1.1, 1.94, 0.68], ["O", -0.89, -1.5, 1.57], ["O", 2.17, -0.86, -0.35], ["O", -1.35, -1.59, -1.29], ["O", 0.66, 0.78, -2.24], ["O", -1.34, 1.32, 1.73], ["O", -1.82, 1.4, -1.15], ["Zr", 2.34, -0.22, -2.35], ["Hf", -2.34, -2.45, 0.42], ["Hf", 0.37, 2.33, 2.52], ["Zr", -2.73, -0.28, -2.17], ["Hf", -2.26, 2.69, 0.39], ["Zr", -1.86, -0.26, 3.0], ["Hf", -0.54, 2.3, -2.65], ["O", 2.05, -1.83, 2.29], ["O", -3.5, -0.89, -0.24]], "-3, not settled": [["O", 2.06, -1.0, -0.36], ["O", 1.21, 1.86, 0.71], ["O", -0.78, -1.56, 1.58], ["O", -1.26, -1.65, -1.3], ["O", 0.78, 0.75, -2.23], ["O", -1.75, 1.36, -1.16], ["O", -1.24, 1.27, 1.77], ["Zr", 2.43, -0.34, -2.22], ["Hf", -2.23, -2.5, 0.43], ["Zr", -2.62, -0.33, -2.18], ["Hf", -2.15, 2.65, 0.4], ["Hf", 0.48, 2.27, 2.54], ["Hf", -0.44, 2.23, -2.65], ["Zr", -1.76, -0.33, 3.02], ["O", -3.38, -0.94, -0.23], ["O", 2.18, -1.89, 2.32]]}}}, "notes": {"on all the methods": ["Charges from +1 to −3 were calculated, in a supercell of 72 atoms whose images lie 9.5 Å apart. There, at one mean-value k-point, away from Γ, VASP relaxed 108 defect structures with PBEsol, and then, with r²SCAN, the best at each charge that the defect held. A relaxation stops, often at its first step in the second functional, once it is predicted to gain under 4 meV more in the first or 8 meV in the second (16 after its first step), and that gain is counted. One that runs out of steps may have up to 50 meV left. The size correction (after Kumagai and Oba) uses a static permittivity of 16 to 21 by axis. Of the structures in PBEsol, 52 began from random distortions, at charges of +1, 0, −1, −2 and −3, and 33 of these came to no usable end. Where PBEsol left other forms near the best there, the lowest few were relaxed in r²SCAN too. Last, four in PBEsol began from the best structure of a nearby charge. That stage found no clearly lower state that is counted.", "Only the nearest neighbours are listed, so longer bonds may be left out.", "Every value leaves out spin–orbit coupling, which in r²SCAN hardly changes the host's gap.", "The host was relaxed with its symmetry kept. On a coarser k-mesh that both codes took, VASP's gap with the supercell's PAW files differs from our DFT code's in HSE06 by −0.027 eV (−0.5%), and in DD-RSH-CAM by −0.047 eV (−0.7%). The conduction-band bottom is set by our DFT code's gap, so depths below it from VASP's cells would change by as much against VASP's own.", "DD-RSH-CAM's share of exact exchange comes from the electronic permittivity in r²SCAN, and wasn't made self-consistent. Fitted to the screening in the random-phase approximation on r²SCAN's bands, its inverse range is 1.49 Å⁻¹.", "The search can still miss a lower structure. In 91 settled defects of a random sample, twelve further random starting structures at each charge that they held lowered the least energy at some Fermi level by over 0.1 eV in 11, in r²SCAN's first supercell. The median of those falls was 0.4 eV (17% of the gap), and the largest 1.9 eV. Counting unstable charges too, 27 of 424 states fell by over 0.1 eV. This record's values include no such further random structures.", "To scale any error here, 0.1 eV is 1.9% of this crystal's gap in HSE06. The tests and other runs of ours that the methods' notes cite mostly used earlier builds of the programs."], "on r²SCAN": ["Aligned by the mean electrostatic potential, HSE06's valence-band top lies 0.70 eV below r²SCAN's, and its conduction-band bottom 0.39 eV above r²SCAN's, whose gap is 4.29 eV with the supercell's settings. Unless it is said below, a deep level stays put while those edges move, so its depth changes by that edge's shift.", "With r²SCAN, VASP also relaxed the states that are stable or nearly so in a larger supercell, of 144 atoms whose images lie 12.4 Å apart, and corrected them likewise. That changed their energies by +0.05 eV at +1, +0.07 eV at −1, −0.02 eV at −2, −0.01 eV at −2 with the hole trapped and −0.06 eV at −3. The results include those changes, while the structures and the relaxation that follows a capture are the first cell's. Any other charge takes the change of the nearest one that was repeated without a trapped carrier. Counting from the valence-band top, the first cell alone gave (+1/−1) unsettled at 0.77 eV; (−1/−2) unsettled at 1.34 eV; (−2/−3) at 1.87 eV.", "The level (0/−1) isn't settled: at a charge of 0, its hole might trap itself in so polar a crystal, and no distortion that would trap it was calculated. Whatever that state's energy, the charges +1 and −1 cross 0.78 eV above the valence-band top and 4.60 eV below the conduction-band bottom, so the acceptor level is at least that deep. The level (−1/−2) isn't settled, since if the localised hole comes out too deep, it comes out too near the valence band. The crossing (−1/−3) doesn't depend on that, and lies 1.54 eV above the valence-band top. At the level (−2/−3) the hole is localised on a pair of O that were 2.44 Å apart. Its energy is taken from the orbital that it empties, in the distorted cell with that orbital filled, since r²SCAN would spread it out, and moves with the valence-band top from r²SCAN to HSE06.", "At a charge of −3, it has 7 O at 2.32 to 2.51 Å, where Zr had 7 O at 2.05 to 2.27 Å. At a charge of −1, it has 7 O at 2.33 to 2.57 Å, where Zr had 7 O at 2.05 to 2.27 Å, and one O atom has moved 1.5 Å off its site, and two O have formed a bond of 1.49 Å. At a charge of +1, it has 5 O at 2.32 to 2.54 Å, where Zr had 7 O at 2.05 to 2.27 Å (of which 2 O are now 3.07 to 3.34 Å away), and lies 0.9 Å off the site, and 2 O atoms have moved 1.2 to 1.3 Å off their sites, and two O have formed a bond of 1.49 Å. At a charge of −2 the defect has the localised hole. It is shared by two O, which close from 2.44 to 2.13 Å and hold 53% and 28% of its orbital.", "At a charge of −2 the defect can capture an electron from the conduction-band bottom, which frees 3.56 eV. The atoms then move, by 2.9 amu^½ Å in mass-weighted distance, and give 1.34 eV to phonons, so the emission peaks at 2.22 eV. Of that relaxation, 0.24 eV is the correction for the cell's size, mostly for the ions' polarisation beyond it. The motion and its forces are only those within the cell. By the forces that set off that motion, the phonons' mean energy is 63 meV, and so the Huang–Rhys factor is 21. That makes the band 0.68 eV wide at half its height in the cold, and 0.75 eV at 300 K. The two states' parabolas cross 0.92 eV up, which is the classical barrier to capture without light. Any error in HSE06's gap passes into these energies. Stiff modes rule the phonons' mean energy, so the Huang–Rhys factor is a lower bound. The electron is taken from its band's edge, though by this method it first traps itself in this crystal, by 0.17 eV, which would lower the zero-phonon line by as much. In our tests of an earlier version of this method in GaN, emission peaks were 0.15 to 0.9 eV too low, or 4 to 26% of its gap.", "These further numbers aren't settled. A state at a charge of 0 isn't counted, since this method can't put a further, loosely held hole on the same footing as the trapped first one. If it is counted, then by r²SCAN's own states, at +1, 0, −1, −2 and −3, without the trapped one, (+1/0) lies 0.30 eV above the valence-band top, and (0/−1) lies 1.27 eV above the valence-band top.", "By this method a hole also traps itself in the perfect crystal, by 0.35 eV, so no more than the rest of its depth binds it to the defect. Whether a charge more positive than 0 is stable isn't known, since that turns on an energy that this method can't give.", "These numbers aren't settled, and are only for information. The charges that came out stable are +1, −1, −2 and −3. With the Fermi level at the valence-band top, the formation energy came out at 5.75 eV at a charge of +1 and 7.21 eV or less at 0. A bound isn't a run's energy, but that of the next charge with a weakly bound carrier added. Counted from the valence-band top, the runs put the level (+1/−1) at 0.78 eV and the level (−1/−2) at 1.26 eV.", "O₂ is taken as no richer than at 1000 K and 1 bar, and all else is at 0 K. With the Fermi level less than 1.92 eV below the conduction-band bottom its energy is below zero, so it would form until it had pushed the Fermi level back.", "The charge −2 is stable by only 0.28 eV, which is within this method's error, so it may not be stable at all. HSE06 often makes so wide a gap too narrow, by a few tenths of an eV or, in the widest, by over 2 eV, so levels may lie further from one edge or both than is given, and one just inside the true gap may be missed. The edges' error also passes into the formation energies of charged states, and of those with a shallow or localised carrier.", "The chemical potentials rest on energies at 0 K in r²SCAN, by our DFT code, of the elements, the host and any competing phases, each relaxed within its symmetry and searched for lower magnetic states in small cells. Those phases were picked from lists of known and predicted crystals by earlier calculations and learned potentials' estimates, so one may have been missed. Unmeasured cells that seem to be only the host with a little of the guest weren't counted.", "Between the charges +1 and −1 this K's Bader charge changes by only 0.03 e, so the carriers that make that difference probably lie mostly on the host's atoms.", "Between the charges −1 and −3 this K's Bader charge changes by only 0.02 e, so the carriers that make that difference probably lie mostly on the host's atoms.", "This K has no valence electron left to give once the defect's charge is −3, so at −1 and +1 the further holes are on the host's atoms."], "on HSE06": ["Our DFT code then relaxed the perfect cell and seven of the defect's structures in HSE06, on the same lattice. The perfect cell's atoms moved by up to 0.02 Å, which gained 0.10 eV, and the defect's structures were given the same moves beforehand. The valence-band top and the gap of 5.45 eV are HSE06's by our DFT code for the crystal's own cell, whose atoms were relaxed likewise, but on a k-mesh and with its symmetry kept. That widened the gap by 0.07 eV.", "At each structure's end our DFT code searched for a lower electronic state, with the net spin free. The atoms were held in that search, so it can miss a state that is lower only once they have moved. For the states that count it found none more than 0.03 eV lower.", "At a charge of +1 the defect was also relaxed from this hybrid's state at a charge of 0, with a further hole put on another O nearby, which gave the state that counts, whose gain on relaxing is from there. It takes the larger supercell's change at 0, whatever is said of its own charge.", "With r²SCAN, VASP also relaxed the states that are stable or nearly so in a larger supercell, of 144 atoms whose images lie 12.4 Å apart, and corrected them likewise. That changed their energies by +0.05 eV at +1, +0.07 eV at −1, −0.01 eV at −2 and −0.06 eV at −3. HSE06 wasn't run in that cell, and its energies at those charges are given the same changes. Any other charge takes the change of the nearest one that was repeated without a trapped carrier. Where its own hole is spread and not trapped, that state takes the change of the one without it.", "As the Fermi level rises through the gap, the defect's charge goes from +1 to 0, then −1, then −3. (+1/0) lies 0.90 eV above the valence-band top and 4.55 eV below the conduction-band bottom. (0/−1) lies 1.35 eV above the valence-band top and 4.09 eV below the conduction-band bottom. (−1/−3) lies 1.65 eV above the valence-band top and 3.80 eV below the conduction-band bottom. It takes more than one electron at once (negative U), and there the charge −2 lies 0.11 eV higher.", "Counting from the valence-band top, the study from r²SCAN's energies, in HSE06's gap of 5.38 eV on r²SCAN's structure, has (+1/−1) unsettled at 0.78 eV; (−1/−2) unsettled at 1.26 eV; (−2/−3) at 1.82 eV. That study's energy at a charge of −2 isn't plain r²SCAN's, whose self-interaction tends to spread a carrier. The trapped hole's energy is taken from its orbital, as calculated in the same structure without that carrier. Not all of that study's levels are settled.", "At a charge of −3, it has 7 O at 2.32 to 2.50 Å, where Zr had 7 O at 2.04 to 2.27 Å. At a charge of −1, it has 7 O at 2.33 to 2.57 Å, where Zr had 7 O at 2.04 to 2.27 Å, and one O atom has moved 1.5 Å off its site, and two O have formed a bond of 1.46 Å. At a charge of 0, with one unpaired electron and 85% of the atoms' spin on two O, it has 7 O at 2.30 to 2.55 Å, where Zr had 7 O at 2.04 to 2.27 Å, and one O atom has moved 1.3 Å off its site, and two O have formed a bond of 1.31 Å. At a charge of +1, with two unpaired electrons and 88% of the atoms' spin on four O, it has 7 O at 2.30 to 2.65 Å, where Zr had 7 O at 2.04 to 2.27 Å, and lies 0.3 Å off the site, and one O atom has moved 1.3 Å off its site, and two O have formed a bond of 1.31 Å.", "The defect's own relaxation in HSE06 gained 1.01 eV at +1, 0.10 eV at 0, 0.03 eV at −1, 0.02 eV at −2 and 0.01 eV at −3. With self-interaction taken out, the study in r²SCAN traps a hole 1.82 eV from the valence-band top, at a charge of −2. Methods can differ by half an eV or more on such a carrier, even on one structure.", "The following capture's numbers are only for information, and aren't settled, since one of its two states isn't counted as stable. At a charge of −1 the defect can capture an electron from the conduction-band bottom, which frees 3.69 eV. The atoms then move, by 9.2 amu^½ Å in mass-weighted distance, and give 4.12 eV to phonons, which is more than that, so it gives off no light. Of that relaxation, 0.23 eV is the correction for the cell's size, mostly for the ions' polarisation beyond it. The motion and its forces are only those within the cell. By the forces that set off that motion, the phonons' mean energy is 26 meV, and so the Huang–Rhys factor is 162. The two states' parabolas cross 0.01 eV up, which is the classical barrier to capture without light. Any error in HSE06's gap passes into these energies. This capture is at the level (−1/−2), 1.76 eV above the valence-band top and 3.69 eV below the conduction-band bottom. That isn't among the levels above, since the state at a charge of −2 misses being stable by 0.11 eV where it comes nearest. In that state, with one unpaired electron and 91% of the atoms' spin on two O, it has 7 O at 2.33 to 2.59 Å, where Zr had 7 O at 2.04 to 2.27 Å.", "HSE06 often makes so wide a gap too narrow, by a few tenths of an eV or, in the widest, by over 2 eV, so levels may lie further from one edge or both than is given, and one just inside the true gap may be missed.", "The search can miss holes that are trapped on separate anions, and the hybrid was given a further start for them only where its notes say so, on one choice of atoms. So a state with several holes may lie lower than any here, by some tenths of an eV or more, which would move or add levels on the valence band's side.", "A further hole began with its spin parallel to the others. ", "This K has no valence electron left to give once the defect's charge is −3, so at −1 the further holes are on the host's atoms."], "on DD-RSH-CAM": ["Our DFT code then relaxed the perfect cell and seven of the defect's structures in DD-RSH-CAM, on the same lattice. The perfect cell's atoms moved by up to 0.06 Å, which gained 0.20 eV, and the defect's structures were given the same moves beforehand. The valence-band top and the gap of 6.53 eV are DD-RSH-CAM's by our DFT code for the crystal's own cell, whose atoms were relaxed likewise, but on a k-mesh and with its symmetry kept. That widened the gap by 0.14 eV. DD-RSH-CAM's share of exact exchange falls from 100% at short range to 21% at long range, which is the inverse of the crystal's electronic permittivity, and is half way between at 0.3 Å. Where a band edge is made of d levels whose shell isn't full, DD-RSH-CAM's gap can be far too wide: by 1 to 3 eV in the monoxides from MnO to NiO (Liu et al., 2020, J. Phys.: Condens. Matter 32, 015502). In our tests it is 0.7 eV too wide in TiO₂, whose shell is empty, and in LiCoO₂, whose cobalt has no moment, it is 6.5 eV where HSE06 gives 4.2.", "At each structure's end our DFT code searched for a lower electronic state, with the net spin free. The atoms were held in that search, so it can miss a state that is lower only once they have moved. For the states that count it found none more than 0.03 eV lower.", "At a charge of +1 the defect was also relaxed from this hybrid's state at a charge of 0, with a further hole put on another O nearby, which gave the state that counts, whose gain on relaxing is from there. It takes the larger supercell's change at 0, whatever is said of its own charge.", "With r²SCAN, VASP also relaxed the states that are stable or nearly so in a larger supercell, of 144 atoms whose images lie 12.4 Å apart, and corrected them likewise. That changed their energies by +0.05 eV at +1, +0.07 eV at −1, −0.01 eV at −2 and −0.06 eV at −3. DD-RSH-CAM wasn't run in that cell, and its energies at those charges are given the same changes. Any other charge takes the change of the nearest one that was repeated without a trapped carrier. Where its own hole is spread and not trapped, that state takes the change of the one without it.", "As the Fermi level rises through the gap, the defect's charge goes from +1 to 0, then −1, then −2, then −3. (+1/0) lies 1.70 eV above the valence-band top and 4.82 eV below the conduction-band bottom. (0/−1) lies 2.13 eV above the valence-band top and 4.40 eV below the conduction-band bottom. (−1/−2) lies 2.39 eV above the valence-band top and 4.14 eV below the conduction-band bottom. (−2/−3) lies 2.39 eV above the valence-band top and 4.14 eV below the conduction-band bottom.", "Counting from the valence-band top, the study from r²SCAN's energies, in HSE06's gap of 5.4 eV, has (+1/−1) unsettled at 0.78 eV; (−1/−2) unsettled at 1.26 eV; (−2/−3) at 1.82 eV. That puts (−2/−3) 3.56 eV below HSE06's conduction-band bottom. That study's energy at a charge of −2 isn't plain r²SCAN's, whose self-interaction tends to spread a carrier. The trapped hole's energy is taken from its orbital, as calculated in the same structure without that carrier. Not all of that study's levels are settled.", "At a charge of −3, it has 7 O at 2.32 to 2.51 Å, where Zr had 7 O at 2.04 to 2.28 Å. At a charge of −2, with one unpaired electron and 91% of the atoms' spin on two O, it has 7 O at 2.33 to 2.56 Å, where Zr had 7 O at 2.04 to 2.28 Å. At a charge of −1, it has 7 O at 2.33 to 2.56 Å, where Zr had 7 O at 2.04 to 2.28 Å, and one O atom has moved 1.5 Å off its site, and two O have formed a bond of 1.43 Å. At a charge of 0, with one unpaired electron and 90% of the atoms' spin on two O, it has 7 O at 2.30 to 2.54 Å, where Zr had 7 O at 2.04 to 2.28 Å, and one O atom has moved 1.3 Å off its site, and two O have formed a bond of 1.29 Å. At a charge of +1, with two unpaired electrons and 91% of the atoms' spin on four O, it has 7 O at 2.30 to 2.63 Å, where Zr had 7 O at 2.04 to 2.28 Å, and lies 0.3 Å off the site, and one O atom has moved 1.4 Å off its site, and two O have formed a bond of 1.29 Å.", "The defect's own relaxation in DD-RSH-CAM gained 0.93 eV at +1, 0.17 eV at 0, 0.05 eV at −1, 0.04 eV at −2 and 0.02 eV at −3. With self-interaction taken out, the study in r²SCAN traps a hole 1.82 eV from the valence-band top, at a charge of −2. Methods can differ by half an eV or more on such a carrier, even on one structure.", "At a charge of −2 the defect can capture an electron from the conduction-band bottom, which frees 4.14 eV. The atoms then move, by 3.2 amu^½ Å in mass-weighted distance, and give 1.65 eV to phonons, so the emission peaks at 2.49 eV. Of that relaxation, 0.26 eV is the correction for the cell's size, mostly for the ions' polarisation beyond it. The motion and its forces are only those within the cell. By the forces that set off that motion, the phonons' mean energy is 65 meV, and so the Huang–Rhys factor is 25. That makes the band 0.77 eV wide at half its height in the cold, and 0.83 eV at 300 K. The two states' parabolas cross 0.94 eV up, which is the classical barrier to capture without light. Any error in DD-RSH-CAM's gap passes into these energies. Stiff modes rule the phonons' mean energy, so the Huang–Rhys factor is a lower bound. This hybrid's light, as it's calculated here, wasn't checked against measurement.", "The charge −2 is stable by only 0.01 eV, which is within this method's error, so it may not be stable at all.", "The search can miss holes that are trapped on separate anions, and the hybrid was given a further start for them only where its notes say so, on one choice of atoms. So a state with several holes may lie lower than any here, by some tenths of an eV or more, which would move or add levels on the valence band's side.", "A further hole began with its spin parallel to the others. ", "This K has no valence electron left to give once the defect's charge is −3, so at −1 the further holes are on the host's atoms."]}, "run_times": ["HSE06 single point, with a search for lower states, in our DFT code, 2 runs (72 atoms): 518 to 958 s each on 8 vCPUs (AMD EPYC, Intel Xeon).", "HSE06 relaxation, with a search for lower states, in our DFT code, 8 runs (72 atoms): 307 to 4,406 s each on 8 vCPUs (AMD EPYC, Intel Xeon).", "HSE06 band edges of the host in our DFT code (12 atoms): 26 s on 16 vCPUs (AMD EPYC).", "HSE06 relaxation of the host's own cell in our DFT code (12 atoms): 180 s on 8 vCPUs (Intel Xeon).", "HSE06 band edges of the host in our DFT code (12 atoms): 40 s on 8 vCPUs (AMD EPYC).", "DD-RSH-CAM single point, with a search for lower states, in our DFT code, 2 runs (72 atoms): 738 to 766 s each on 8 vCPUs (AMD EPYC, Intel Xeon).", "DD-RSH-CAM relaxation, with a search for lower states, in our DFT code, 8 runs (72 atoms): 609 to 5,682 s each on 8 vCPUs (AMD EPYC, Intel Xeon).", "DD-RSH-CAM band edges of the host in our DFT code (12 atoms): 32 s on 16 vCPUs (AMD EPYC).", "DD-RSH-CAM relaxation of the host's own cell in our DFT code (12 atoms): 278 s on 8 vCPUs (Intel Xeon).", "DD-RSH-CAM band edges of the host in our DFT code (12 atoms): 132 s on 8 vCPUs (AMD EPYC).", "HSE06 single point of a reference in our DFT code, 2 runs (1 to 2 atoms): 16 to 41 s each on 8 vCPUs (AMD EPYC).", "r²SCAN single point, with a search for lower states, in our DFT code, 5 runs (72 atoms): 38 to 83 s each on 8 vCPUs (AMD EPYC, Intel Xeon).", "r²SCAN single point of a reference in our DFT code, 2 runs (1 to 2 atoms): 4 to 8 s each on 8 vCPUs (AMD EPYC)."]}